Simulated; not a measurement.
{"formula": "Ti3WZn2", "space_group": "P4/mmm", "property": "magnetic ground state among collinear orders", "method": {"name": "r²SCAN", "program": "dft", "known_error": "On metals with no moment on V to Ni or in an f shell in our tests, it told rightly whether a magnet has a net moment or is an antiferromagnet in 4 of 7, gave moments to 7 of 18 that have no magnetic order, and made weak magnets' moments several times too large. Its competing phases and elements may have used any of our builds. Put on one zero, their energies agreed within 0.13 meV per atom in nine of ten, but about one magnetic run in fifty ended in another state."}, "notes": ["The moments are spins alone, and a site's is that within a sphere whose radius is about 0.4 of its atom's shortest bond.", "A label such as Ti1 counts that element's sites, in the structure's order.", "The values with spin–orbit coupling rest on a further run, with no atom moved and the spins started along c. All the others leave it out.", "r²SCAN can give a metal moments that are too large, or that the real one lacks, and can choose the wrong order."], "caution": "Some of these results are doubtful; see the notes after them.", "values": {"magnetic_order": "antiferromagnetic", "kind_of_order_is_decided_in_this_method": true, "net_moment_μB_per_formula_unit": 0.0, "site_moments_μB": {"Ti1": [0.63, -0.63], "Ti2": [0.04, -0.04]}, "with_spin_orbit": {"sizes_of_spin_moments_μB": {"Ti": {"from": 0.04, "to": 0.64}}}, "without_it_on_the_same_k_points": {"sizes_of_spin_moments_μB": {"Ti": {"from": 0.04, "to": 0.63}}}, "list_of_orders": [{"order": "the ground state's order (spins opposed in half of the Ti1–Ti1 pairs at 3.18 Å and all at 4.50 Å)", "energy_meV_per_magnetic_atom": -12.8}, {"order": "another order", "energy_meV_per_magnetic_atom": -0.6}, {"order": "parallel spins", "energy_meV_per_magnetic_atom": 0}, {"order": "spins opposed in all of the Ti2–Ti2 pairs at 2.99 Å, all of the Ti1–Ti1 pairs at 3.18 Å and none at 4.50 Å", "energy_meV_per_magnetic_atom": 6.7}]}, "structure": {"cell": {"a": 3.189, "c": 9.261}, "sites": [["Ti", "1a", 0, 0, 0], ["Ti", "2g", 0, 0, 0.3391], ["W", "1d", 0.5, 0.5, 0.5], ["Zn", "2h", 0.5, 0.5, 0.1705]], "relaxed_in": "r²SCAN", "starting_structure": "a calculated one from the Alexandria database"}, "ground_state": {"method": "r²SCAN", "program": "dft", "energy_above_hull_meV_per_atom": 22}, "notes_on_the_results": {"notes": ["By their coarse meshes of k-points, the list's energies can be several meV off.", "Spins are opposed in half of the Ti1–Ti1 pairs at 3.19 Å and in all at 4.51 Å.", "This is the lowest state found from nine collinear starts. The list's distances and energies, per magnetic atom, are from rougher runs with fewer k-points, on the structure relaxed from parallel spins. With the two compared states relaxed and with the full k-points, this state lies 12.5 meV per magnetic atom below parallel spins. The list leaves out further states, from +6.7 up. The atoms that count as magnetic here are 1/3 of the Ti.", "In its magnetic order, a distortion strains the crystal by up to 0.8%, which is averaged out in the structure that is given."]}}